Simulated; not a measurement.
{"material": "amorphous SiO₂/largely crystalline HfO₂ with an oxide layer of 75% C and 25% Lu", "family": "dipole layers between amorphous silica and largely crystalline hafnia", "design": {"dopant": "Lu", "codopant": "C", "share": 75}, "added_cations_1e14_per_cm2": {"C": 5.44, "Lu": 1.81}, "method": "Learned potentials made this structure. NEP89 quenched the two films, and PET-MAD relaxed them, and then, with every mass set to 25 u, melted the middle of the stack at 5000 K, held it at 3200 K for 4.5 ps, cooled it to 1400 K in 9 ps and then to 100 K, and relaxed it. r²SCAN at 500 eV (PAW, Γ point, dipole correction) then relaxed it for up to 12 steps, towards 0.12 eV/Å. Atoms tagged 0 stayed where the potentials put them, and those tagged 2 moved as one body. The undoped stacks' and crystalline oxides' values were calculated beforehand in the DFT code, with the same PAW files. A threshold shift is the vacuum step of a blank, which is the same stack with a layer of HfO₂, less this stack's. In trials with C alone, no chain of bonds joined the silica to the hafnia in 12 of 16 cells. The shift of such a cell is that of two separate faces with the oxide between them, and not of a bonded gate stack. About half of the carbon was free CO₂.", "check_against_measurements": "This method missed its check: for six elements, differences between mean shifts were 0.32 V off, where 0.25 was allowed and predicting no change gives 0.44. That supports a large change's direction, and not its size. The other quantities are unchecked. No measured shift was compared for C. No measured shift was compared for Lu.", "limits": "There is no silicon channel, gate metal or fixed charge, and the layer was put at the interface by hand. The potentials have no explicit long-range electrostatics. PET-MAD's energies favour large dipoles more than r²SCAN's do, so it probably exaggerates differences between layers. The slab's free faces can set its gap. The melt's height is fixed by an assumed volume for each oxide, which the added thickness mostly repeats.", "note": "This is one small glass. Its step scatters from glass to glass by 0.6 to 1.2 V, depending on the layer, so only the mean of many is a prediction. A state's shares are as the DFT code divides it among the atoms, and another division would give other shares.", "zero_of_the_shifts": "The blank only adds HfO₂ to HfO₂, which should shift nothing, yet its vacuum step lies 0.26 ± 0.05 V from that of the stack with no layer, for an unknown cause. So the zero of these shifts is unsure by about that much, and those from the blank were mostly more negative than the measured ones.", "threshold_shift_of_all_cells_V": {"mean": -0.466, "standard_error": 0.112, "cells": 119, "mean_from_the_stack_with_no_layer": -0.196}, "r2SCAN": {"vacuum_step_hafnia_less_silica_eV": 0.537, "slab_gap_eV": 3.175, "highest_filled_state_shares": {"O": 0.95, "Si": 0.0, "Hf": 0.05, "C": 0.0, "Lu": 0.0}, "lowest_empty_state_shares": {"O": 0.61, "Si": 0.36, "Hf": 0.01, "C": 0.01, "Lu": 0.01}, "threshold_shift_V": -1.906, "largest_force_left_eV_per_angstrom": 0.483, "dopants": {"C": {"effective_coordination_number": 2.47, "oxygen_bond_angstrom": 1.219, "share_of_its_oxygens_on_Si": 0.0, "share_of_its_oxygens_on_Hf": 0.67}, "Lu": {"effective_coordination_number": 5.26, "oxygen_bond_angstrom": 2.173, "share_of_its_oxygens_on_Si": 0.56, "share_of_its_oxygens_on_Hf": 0.56}}, "Si_O_Si_bridges": 43, "oxygens_on_one_Si": 10, "O_O_bonds": 0}, "structure_from_the_learned_potentials": {"cell_angstrom": [10.5, 10.5, 30.0], "elements": "O O Si O O O O Si Si O O Si O O O Si O O Si Si Si O O Si O O O Si O O Si Si O O O O O Si Si O O O Si Si O O Si O O Si O O O O O O O O O Si O Si Si O O O O Si Si O O Si Hf O O O Hf Hf O O O Hf O Hf O Hf Hf O O Hf Hf O O O O Hf O O O O Hf Hf O Hf Hf O O O O O O O O O Hf Hf Hf Hf O O O O O Hf O O Hf O O O O Hf O O O Hf Hf O O O Hf O O O C O O O O O O C C O C Lu O Lu O O O O C O O C O", "tags": "10001011101011000110110111110011001110110101000100010101111001010000100011221212111121222222212221121212211211221112122212211111111212221122122111111111111111111111111", "positions_angstrom": [[10.062, 2.62, 10.652], [0.514, 7.755, 8.033], [7.578, 5.099, 6.072], [5.448, 2.96, 7.426], [8.739, 7.655, 15.34], [6.96, 9.418, 5.854], [9.661, 7.061, 12.783], [8.823, 3.329, 11.402], [2.655, 0.464, 9.564], [1.35, 4.02, 5.487], [2.409, 9.657, 13.396], [0.034, 3.964, 6.472], [1.104, 0.816, 10.043], [4.651, 8.914, 12.417], [3.249, 5.728, 5.718], [6.077, 6.374, 8.325], [7.47, 6.648, 5.498], [10.023, 6.292, 9.989], [10.002, 1.11, 10.112], [3.808, 7.034, 6.482], [6.089, 3.204, 10.61], [5.873, 4.31, 11.843], [5.039, 7.69, 5.653], [9.874, 6.865, 14.442], [1.298, 5.823, 11.843], [8.548, 0.444, 10.762], [6.117, 1.55, 10.613], [5.514, 5.847, 11.336], [6.71, 7.757, 7.758], [0.316, 5.029, 7.663], [6.958, 0.3, 9.902], [3.147, 9.319, 12.031], [4.504, 6.445, 7.856], [2.979, 3.756, 7.558], [7.659, 3.491, 10.274], [3.339, 0.046, 10.958], [9.337, 4.722, 11.998], [4.164, 3.02, 8.383], [10.196, 6.05, 11.623], [9.748, 5.312, 14.886], [4.05, 3.232, 5.235], [2.045, 6.143, 9.38], [5.555, 2.891, 5.819], [7.967, 4.677, 17.827], [9.461, 0.794, 8.666], [3.743, 1.508, 8.791], [9.966, 0.881, 7.136], [6.452, 9.377, 10.517], [0.534, 10.145, 6.824], [2.902, 4.169, 5.967], [2.411, 9.718, 8.563], [6.149, 6.093, 9.873], [6.595, 4.036, 5.307], [3.275, 7.831, 18.719], [0.008, 2.388, 6.859], [7.168, 9.316, 13.076], [6.277, 7.018, 12.148], [3.909, 5.978, 11.332], [2.423, 8.117, 11.184], [0.559, 6.25, 8.674], [9.084, 4.483, 5.906], [6.19, 8.671, 12.029], [1.488, 8.949, 7.477], [4.804, 3.671, 9.719], [8.576, 0.774, 6.326], [6.12, 1.372, 5.644], [6.996, 5.216, 7.607], [7.029, 0.372, 6.58], [2.448, 6.52, 10.924], [2.605, 8.134, 6.591], [6.599, 0.377, 8.205], [6.583, 7.89, 6.134], [8.978, 0.388, 20.441], [2.814, 9.11, 21.099], [6.472, 5.63, 24.757], [1.553, 0.382, 22.951], [5.406, 3.125, 18.947], [2.664, 9.129, 23.233], [8.182, 1.431, 15.255], [9.33, 3.88, 22.753], [8.368, 0.706, 18.598], [7.331, 0.934, 16.96], [7.949, 7.77, 18.659], [4.249, 0.133, 20.699], [4.03, 2.132, 24.722], [1.702, 8.973, 18.906], [0.078, 0.379, 24.338], [4.083, 0.383, 22.757], [9.278, 2.132, 24.713], [2.667, 2.132, 23.242], [7.914, 5.629, 23.229], [9.277, 5.635, 24.709], [6.473, 9.125, 24.758], [2.411, 6.031, 20.883], [1.221, 2.13, 24.765], [5.328, 0.376, 24.342], [4.08, 3.879, 22.758], [5.438, 8.958, 20.528], [2.738, 1.786, 21.116], [6.799, 3.878, 22.95], [4.013, 7.43, 20.491], [5.327, 7.377, 24.336], [5.437, 1.632, 20.135], [5.328, 3.878, 24.343], [7.916, 2.129, 23.235], [8.048, 5.725, 21.097], [3.14, 3.138, 18.822], [1.55, 3.88, 22.952], [5.831, 2.198, 17.34], [5.586, 6.34, 20.126], [9.328, 7.379, 22.746], [6.8, 0.378, 22.948], [10.163, 10.141, 14.181], [5.161, 7.478, 16.412], [1.207, 9.42, 14.999], [0.075, 3.88, 24.341], [7.453, 7.741, 16.789], [2.664, 5.632, 23.236], [1.22, 5.632, 24.759], [9.332, 0.384, 22.75], [9.376, 5.155, 18.55], [4.078, 7.377, 22.752], [6.473, 2.126, 24.762], [1.68, 1.618, 19.539], [8.418, 2.233, 21.066], [1.123, 9.232, 17.093], [9.138, 4.128, 20.614], [2.001, 4.703, 17.667], [0.8, 7.255, 19.866], [0.403, 0.07, 19.904], [0.098, 3.029, 19.416], [0.075, 7.379, 24.333], [8.075, 9.239, 21.086], [1.547, 7.38, 22.941], [4.03, 9.128, 24.708], [7.914, 9.129, 23.228], [0.126, 3.834, 17.585], [7.117, 5.7, 16.975], [6.798, 7.379, 22.94], [1.222, 9.127, 24.758], [7.171, 7.485, 20.426], [9.279, 9.13, 24.703], [4.028, 5.632, 24.713], [2.983, 0.175, 19.001], [3.113, 4.25, 18.119], [0.811, 7.505, 14.768], [3.747, 9.268, 16.035], [8.646, 3.488, 16.896], [1.753, 1.073, 15.422], [0.338, 5.319, 20.861], [1.103, 1.929, 17.393], [1.136, 1.897, 16.075], [1.147, 6.228, 20.523], [8.453, 2.485, 12.743], [4.618, 1.614, 14.2], [8.889, 3.441, 14.661], [4.235, 4.782, 17.948], [8.448, 0.34, 13.415], [6.781, 9.602, 16.645], [5.392, 0.814, 14.53], [4.611, 5.213, 14.832], [3.882, 2.444, 13.871], [5.6, 4.639, 14.752], [7.251, 3.97, 19.123], [6.596, 4.039, 14.663], [4.455, 8.393, 16.252], [0.446, 2.906, 15.585]]}, "structure_after_r2SCAN": {"cell_angstrom": [10.5, 10.5, 30.0], "elements": "O O Si O O O O Si Si O O Si O O O Si O O Si Si Si O O Si O O O Si O O Si Si O O O O O Si Si O O O Si Si O O Si O O Si O O O O O O O O O Si O Si Si O O O O Si Si O O Si Hf O O O Hf Hf O O O Hf O Hf O Hf Hf O O Hf Hf O O O O Hf O O O O Hf Hf O Hf Hf O O O O O O O O O Hf Hf Hf Hf O O O O O Hf O O Hf O O O O Hf O O O Hf Hf O O O Hf O O O C O O O O O O C C O C Lu O Lu O O O O C O O C O", "tags": "10001011101011000110110111110011001110110101000100010101111001010000100011221212111121222222212221121212211211221112122212211111111212221122122111111111111111111111111", "positions_angstrom": [[10.017, 2.714, 10.518], [0.514, 7.755, 8.033], [7.578, 5.099, 6.072], [5.448, 2.96, 7.426], [8.848, 8.305, 15.017], [6.96, 9.418, 5.854], [9.658, 7.24, 12.631], [8.769, 3.481, 11.188], [2.651, 0.482, 9.538], [1.35, 4.02, 5.487], [2.402, 10.074, 13.164], [0.034, 3.964, 6.472], [1.107, 0.843, 10.072], [4.566, 8.848, 12.409], [3.249, 5.728, 5.718], [6.077, 6.374, 8.325], [7.47, 6.648, 5.498], [10.002, 6.3, 9.948], [9.994, 1.148, 10.117], [3.808, 7.034, 6.482], [6.118, 3.316, 10.516], [5.893, 4.389, 11.762], [5.039, 7.69, 5.653], [9.971, 7.398, 14.281], [1.282, 5.869, 11.825], [8.518, 0.514, 10.744], [6.167, 1.669, 10.537], [5.514, 5.935, 11.323], [6.71, 7.757, 7.758], [0.316, 5.029, 7.663], [6.952, 0.351, 9.9], [3.135, 9.4, 11.954], [4.504, 6.445, 7.856], [2.979, 3.756, 7.558], [7.639, 3.7, 10.039], [3.459, 0.036, 10.833], [9.315, 4.819, 11.958], [4.164, 3.02, 8.383], [10.202, 6.154, 11.577], [9.91, 5.892, 14.928], [4.05, 3.232, 5.235], [2.04, 6.174, 9.384], [5.555, 2.891, 5.819], [7.867, 5.546, 17.183], [9.461, 0.794, 8.666], [3.743, 1.508, 8.791], [9.966, 0.881, 7.136], [6.415, 9.469, 10.575], [0.534, 10.145, 6.824], [2.902, 4.169, 5.967], [2.411, 9.718, 8.563], [6.164, 6.177, 9.874], [6.595, 4.036, 5.307], [3.163, 8.872, 18.124], [0.008, 2.388, 6.859], [7.016, 9.41, 13.169], [6.3, 7.073, 12.164], [3.911, 6.068, 11.311], [2.343, 8.18, 11.183], [0.559, 6.25, 8.674], [9.084, 4.483, 5.906], [6.13, 8.728, 12.07], [1.488, 8.949, 7.477], [4.78, 3.736, 9.684], [8.576, 0.774, 6.326], [6.12, 1.372, 5.644], [6.996, 5.216, 7.607], [7.029, 0.372, 6.58], [2.439, 6.585, 10.924], [2.605, 8.134, 6.591], [6.599, 0.377, 8.205], [6.583, 7.89, 6.134], [8.931, 1.406, 19.92], [2.699, 10.166, 20.468], [6.38, 6.688, 24.126], [1.461, 1.44, 22.32], [5.302, 4.191, 18.375], [2.572, 10.187, 22.602], [8.184, 2.093, 14.938], [9.238, 4.938, 22.122], [8.211, 1.568, 18.104], [7.13, 1.794, 16.555], [7.712, 8.657, 17.99], [4.138, 1.207, 20.07], [3.938, 3.19, 24.091], [1.6, 10.023, 18.417], [-0.014, 1.436, 23.708], [3.991, 1.44, 22.126], [9.186, 3.189, 24.082], [2.575, 3.189, 22.611], [7.822, 6.687, 22.598], [9.185, 6.692, 24.078], [6.381, 10.183, 24.127], [2.326, 7.074, 20.273], [1.129, 3.188, 24.134], [5.236, 1.434, 23.711], [3.988, 4.937, 22.127], [5.327, 10.024, 19.888], [2.632, 2.85, 20.487], [6.707, 4.935, 22.32], [3.933, 8.484, 19.89], [5.235, 8.434, 23.705], [5.343, 2.703, 19.556], [5.236, 4.936, 23.712], [7.824, 3.186, 22.604], [7.984, 6.756, 20.451], [3.051, 4.202, 18.216], [1.458, 4.938, 22.321], [5.688, 3.184, 16.796], [5.476, 7.348, 19.564], [9.236, 8.436, 22.115], [6.708, 1.436, 22.317], [10.045, 10.665, 13.597], [4.984, 8.317, 15.861], [1.037, 10.092, 14.644], [-0.017, 4.937, 23.71], [7.269, 8.551, 16.14], [2.572, 6.689, 22.605], [1.128, 6.69, 24.128], [9.24, 1.441, 22.12], [9.281, 6.128, 17.788], [3.986, 8.435, 22.121], [6.381, 3.184, 24.131], [1.578, 2.707, 18.907], [8.347, 3.268, 20.442], [0.837, 10.136, 16.64], [9.063, 5.142, 19.953], [1.927, 5.681, 16.945], [0.701, 8.315, 19.31], [0.331, 1.137, 19.324], [0.012, 4.082, 18.716], [-0.017, 8.437, 23.702], [7.996, 10.243, 20.46], [1.455, 8.438, 22.31], [3.938, 10.185, 24.077], [7.822, 10.186, 22.597], [0.044, 4.86, 16.777], [6.96, 6.501, 16.293], [6.706, 8.437, 22.309], [1.13, 10.184, 24.127], [7.075, 8.49, 19.828], [9.187, 10.188, 24.072], [3.936, 6.69, 24.082], [2.881, 1.235, 18.38], [3.028, 5.286, 17.467], [0.895, 8.102, 14.451], [3.56, 10.132, 15.625], [8.488, 4.236, 16.382], [1.624, 1.722, 14.906], [0.26, 6.336, 20.206], [1.09, 2.912, 16.735], [1.046, 2.657, 15.457], [1.062, 7.261, 19.918], [8.179, 2.712, 12.454], [4.368, 2.16, 13.312], [8.782, 3.995, 14.204], [4.142, 5.842, 17.325], [8.128, 0.675, 13.34], [6.694, 10.472, 15.976], [5.236, 1.443, 13.62], [4.497, 5.71, 14.51], [3.535, 2.901, 12.999], [5.515, 5.178, 14.474], [7.177, 4.967, 18.546], [6.52, 4.597, 14.353], [4.266, 9.239, 15.789], [0.331, 3.562, 14.858]]}, "run_times": ["melt and quench of 2 cells with the learned potential PET-MAD, 64 runs (167 atoms): 2,391 to 5,762 s each on 4 vCPUs (AMD EPYC, Intel Xeon).", "r²SCAN relaxation, 122 runs (167 atoms): 195 to 1,183 s each on 16 vCPUs (AMD EPYC, Intel Xeon).", "HSE06 single point, 4 runs (167 atoms): 502 to 599 s each on 16 vCPUs (AMD EPYC).", "r²SCAN relaxation (167 atoms): 534 s on 16 vCPUs (AMD EPYC)."]}